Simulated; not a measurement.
{"formula": "Sb2TeI", "space_group": "R-3m", "property": "Mössbauer parameters", "of": {"nucleus": "121Sb"}, "method": {"name": "r²SCAN+rVV10", "program": "dft", "known_error": "In our tests its isomer shifts missed 16 measured ones by 0.5 mm/s on average, and its quadrupole couplings missed 83 measured ones of various elements, three of them Sb's, by 10% in the median."}, "notes": ["The parameters are for atoms at rest. Velocities are for the γ ray of 37.13 keV. The coupling is eQVzz, for the ground level's tabulated quadrupole moment Q of −543 mb (Stone, IAEA, INDC(NDS)-0833, 2021). A site's number counts its element's sites in the structure's order.", "The isomer shift is against InSb, from the density at the nucleus by a straight line that is fitted to the measured shifts of 16 sites. In our tests that line put InSb itself at +0.47 mm/s, and not at zero. How well it ranks similar crystals hasn't been tested.", "Spin–orbit coupling is left out, which can move the gradients at and beside Sb, Te and I. In our tests it moved some heavy elements' by next to nothing, and Bi's in Bi₂Se₃ by over half.", "The remaining notes are on the crystal's structure and ground state.", "The ground state's two gaps alone don't show whether spin–orbit coupling has inverted the bands.", "Without spin–orbit coupling, a narrow gap in r²SCAN+rVV10 of a compound of Sb, Te, Hg or Tl can be too wide as well as too narrow.", "With spin–orbit coupling a gap in r²SCAN+rVV10 is usually too narrow, unless the bands are inverted, so it needn't be nearer the real one than the gap without."], "caution": "The crystal's structure or ground state is in some doubt; see the notes after the results.", "values": {"sites": {"Sb1": {"isomer_shift_mm_per_s": -7.13, "quadrupole_coupling_mm_per_s": -0.56, "Vzz_1e21_V_per_m2": 1.29, "asymmetry": 0, "Vzz_axis": "along c"}, "Sb2": {"isomer_shift_mm_per_s": -2.71, "quadrupole_coupling_mm_per_s": 5.06, "Vzz_1e21_V_per_m2": -11.5, "asymmetry": 0, "Vzz_axis": "along c"}}, "mean_isomer_shift_mm_per_s": -4.92}, "structure": {"cell": {"a": 4.233, "c": 55.56}, "sites": [["Sb", "6c", 0, 0, 0.0588], ["Sb", "6c", 0, 0, 0.1807], ["Te", "6c", 0, 0, 0.305], ["I", "6c", 0, 0, 0.4293]], "relaxed_in": "r²SCAN+rVV10", "starting_structure": "a calculated one, made by putting other elements into a structure from the Materials Project or the Crystallography Open Database and relaxing it with the learned potential PET-OMat"}, "ground_state": {"method": "r²SCAN+rVV10", "program": "dft", "energy_above_hull_meV_per_atom": 25, "magnetic_order": "none"}, "notes_on_the_results": {"notes": ["By Löwdin's projections, Sb1's valence shell holds 1.96 s and 2.65 p electrons, of which the p orbital along the axis of Vzz holds 0.87 electrons, and the two across it 0.89 each on average; Sb2's valence shell holds 1.83 s and 3.14 p electrons, of which the p orbital along the axis of Vzz holds 1.16 electrons, and the two across it 0.99 each on average. These counts move charge from anions to cations, so they compare only between sites with like neighbours, and to about 0.03 electron. In our tests an imbalance of under 0.2 electron followed the gradient poorly. In a few test crystals an s electron was worth about −19 mm/s of shift, and a p electron +1.", "The remaining notes are on the crystal's structure and ground state.", "The crystal's relaxation moved far from the starting structure."]}, "run_times": {"this_property": ["r²SCAN+rVV10 single point with electric field gradients (8 atoms, 169 k-points): 28 s on 4 vCPUs (Intel Xeon).", "r²SCAN+rVV10 single point (8 atoms, 169 k-points): 36 s on 4 vCPUs (Intel Xeon).", "Together these used 4.3 vCPU-minutes."]}}